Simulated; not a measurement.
{"formula": "GdTe3", "space_group": "Cmcm", "property": "Bader charges", "method": {"name": "r²SCAN+rVV10, with Bader's analysis of the density", "program": "our DFT code", "known_error": "In our tests on over 100 crystals, our DFT code's and VASP's mean charges of an element differed by 0.01 e in the median, and by about 0.3 e at most, in perchlorates, where our DFT code's match a calculation with all the electrons."}, "notes": ["Sites are numbered by element in the order of the structure's list, and are given only where an element's atoms differ by 0.05 e or more.", "A Bader charge is not an oxidation state: in a salt it's usually smaller, and in an alloy it also counts how the atoms share the space.", "Our own script averages the atoms' charges, and gives any maximum of the density on a bond between two like atoms of a non-metal or metalloid to those atoms.", "Electrons between the atoms, as in an electride, count as an atom's unless the density has a maximum there.", "The values leave out spin–orbit coupling."], "caution": "The crystal's structure or ground state is in some doubt; see the notes after the results.", "structure": {"cell": {"a": 4.293, "b": 25.854, "c": 4.368}, "sites": [["Gd", "4c", 0, 0.17, 0.25], ["Te", "4c", 0, 0.2946, 0.25], ["Te", "4c", 0, 0.5725, 0.25], ["Te", "4c", 0, 0.9273, 0.25]], "relaxed_in": "r²SCAN+rVV10", "starting_structure": "a calculated one from the Open Quantum Materials Database"}, "values": {"mean_charges_e": {"Gd": 1.7, "Te": -0.57}, "charges_of_unlike_sites_e": {"Te1": -1.13, "Te2": -0.29, "Te3": -0.28}, "mean_basin_volumes_Å3": {"Gd": 18.3, "Te": 34.3}}, "ground_state": {"method": "r²SCAN+rVV10", "program": "our DFT code", "energy_above_hull_meV_per_atom": 0, "magnetic_order": "antiferromagnetic"}, "notes_on_the_results": {"notes": ["The remaining notes are on the crystal's structure and ground state.", "r²SCAN+rVV10 can choose the wrong magnetic order in a metal."]}, "run_times": {"this_property": ["Our DFT code, r²SCAN+rVV10 single point with Bader charges (16 atoms, 240 k-points, spin-polarised): 1.9 min on 16 vCPUs (AMD EPYC)."]}}